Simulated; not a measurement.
{"subject": "Diffusion of one P adatom on bare anatase TiO₂(101)", "series": ["Adatoms on bare anatase TiO₂(101), in which the adatom changes", "P adatoms on bare faces of compounds and semiconductors, in which the substrate changes"], "substrate": "The cell has Ti₄₈O₉₆ and one adatom, in 11.33 × 10.25 Å at 90°, and is 28.3 Å high. The slab was cut from the bulk crystal, with 4 corrugated layers, of which the lowest is held. Its back is bare. Its lattice constants are r²SCAN+rVV10's. The clean slab was relaxed in each semilocal method, also from one random shake, which found nothing lower by over 0.02 eV.", "method": {"r²SCAN+rVV10": "Plane-wave PAW in the DFT code, with a cutoff of 570 eV (the middle of a smooth one), 2 × 2 k-points shifted off Γ, Gaussian smearing of 0.01 eV extrapolated to zero, and a dipole correction. Spin is collinear, with a free moment. Each site and saddle is converged to 0.03 eV/Å on DFT's own forces, and each saddle's DFT curvature along its path is negative or nearly zero, unless a doubt says otherwise. Forces had an SCF tolerance of 1e-6 eV an atom, which is looser than the default. Each energy had the default, and the program's search for lower electronic states.", "rev-vdW-DF2": "Converged in the same way in the same cell, with a cutoff of 510 eV. Its points began at r²SCAN+rVV10's, and it had no search of its own for other sites or paths.", "PBEsol": "Converged in the same way in the same cell, with a cutoff of 510 eV. Its points began at r²SCAN+rVV10's, and it had no search of its own for other sites or paths.", "HSE06+D3(BJ)": "Single points on r²SCAN+rVV10's structures, at 510 eV, with the search for lower electronic states. D3 has its published weights, under which its coefficients can jump along a path, so the barriers are HSE06's without it. Only each route's highest saddle was repeated.", "search": "The learned potential PET-MAD-S v1.6.0 and then PET-OMat-S v1.0.0, corrected to this case's 276 r²SCAN+rVV10 points, proposed the structures. From 14 unlike places it found 24 sites and traced 43 paths between sites. Exchange with the surface's atoms isn't covered. Every energy here is DFT's, but which sites a saddle joins, and the stability of each point in other directions, rest on that corrected potential. Routes that stop at a minimum beneath the surface weren't sought.", "left_out": "The energies have no zero-point or thermal part, and no spin–orbit coupling. The cell is neutral, and the surface has no defects but those named."}, "known_errors": ["Against 87 measured barriers on flat faces, mostly of metals, r²SCAN+rVV10's median error is 26% (0.08 eV), more often too high than too low, which misses our mark of 20%. Between cases that share an adatom or a substrate and differ by over 0.1 eV, it has the right order in 169 of 186 pairs, with a mean error of 47% of the mean difference. The measurements have errors too, and those of different laboratories sometimes differ severalfold. Only 9 of them aren't on metals (Ge(001), Si(001), TiO2(110), graphene), and there the median error is 31% (0.09 eV), or 26% in PBEsol.", "Against 26 measured adsorption energies of metal atoms, nearly all on metals, r²SCAN+rVV10's median error is 26% (0.53 eV; always guessing the measured median gives 15%), and it binds too strongly in 21. That misses our mark of 10%.", "A harder search from other starts, begun on another potential, was made for 19 random cases of this sort (4 slower ones, on the less symmetric faces above all, had not ended, and may do worse). It changed 1 of 18 barriers by over 0.03 eV (+0.12 eV), and 3 more had a value in only one of the searches. Rearranged structures are only met by chance, and it met one over 0.1 eV below the usual search's lowest in 4 of those cases. In one its lowest site was 0.1 eV (3%) lower.", "Thicker or wider slabs of this sort weren't tried with an adatom."], "meanings": "An adsorption energy is from the clean slab and the free atom, and is negative where the atom binds. A barrier for hopping is the highest saddle on the lowest route that was found from the adatom's lowest site to a copy of it, less that site's energy. A structure counts as rearranged, and not as a site, if an atom of the slab has left its place, or if the adatom lies over 2 Å below where it would touch the slab from above (by covalent radii).", "doubts": ["Some of these results are doubtful; see the notes after them."], "energies_eV": {"barrier for hopping, in the easiest direction": {"r²SCAN+rVV10": 1.059, "rev-vdW-DF2": 1.076, "PBEsol": 1.277, "HSE06": 0.624}, "adsorption energy": {"r²SCAN+rVV10": -1.919, "rev-vdW-DF2": -2.295, "PBEsol": -2.709, "HSE06+D3(BJ)": -1.329}}, "not_found": ["r²SCAN+rVV10 has no barrier for hopping in any other direction, as its search was stopped before it had converged both the site and the saddle."], "agreement_between_methods": ["The barrier for hopping spans 0.653 eV among these 4 methods, or 65% of their mean size.", "The adsorption energy spans 1.380 eV among these 4 methods, or 67% of their mean size.", "They agree on the sign of each energy that more than one of them gives."], "rates_per_second": {"about": "At 25, 100, 250 and 400 °C, for crossing one copy of that saddle from the site that its barrier counts from, by transition-state theory with no tunnelling or recrossing. Every method takes r²SCAN+rVV10's prefactors, which treat the adatom alone, on a held slab, as a quantum harmonic oscillator. The prefactors haven't been checked against measurements, and an error of 0.1 eV in a barrier changes a rate 49-fold at 25 °C and 5.6-fold at 400 °C.", "hopping, in the easiest direction": {"prefactor": "4.2e13, 3.7e13, 3.3e13, 3.1e13 (from vibrations of 11.8, 15.9 and 16.3 THz at the site, and 6.8 and 15.7 THz across the saddle)", "r²SCAN+rVV10": "5.2e-5, 1.8e-1, 2.0e3, 3.7e5", "rev-vdW-DF2": "2.7e-5, 1.1e-1, 1.4e3, 2.7e5", "PBEsol": "1.1e-8, 2.1e-4, 1.6e1, 8.5e3", "HSE06": "1.2e3, 1.4e5, 3.2e7, 6.6e8", "fastest_over_slowest": "1.1e11, 6.6e8, 2.0e6, 7.7e4"}}, "routes_in_r²SCAN+rVV10": {"barrier for hopping, in the easiest direction": "The route runs along [010]. On the corrected potential the route has 8 moves, of 0.6, 1.3, 0.5, 1.2, 1.3, 0.5, 1.3 and 0.6 Å, and advances by (3.8, 0.0) Å."}, "sites_and_saddles_in_r²SCAN+rVV10": {"lowest site": {"nearest_neighbours_A": "2 O at 1.61, 1 O at 1.72", "height_over_the_clean_slab's_outermost_atom_A": 0.5, "most_displaced_atom_of_the_slab": "O, by 0.62 Å", "adatom's_Bader_charge_e": 2.31, "adatom's_Hirshfeld_moment_muB": 0.0, "cell's_moment_muB": 1.0, "highest_filled_and_lowest_empty_level_at_the_sampled_k_points_from_the_vacuum_eV": {"r²SCAN+rVV10": [-4.39, -4.23], "HSE06+D3(BJ)": [-4.26, -3.95]}, "atoms_around_the_adatom_A": "P 0.00 0.00 0.00; O -1.35 -0.84 -0.26; O 1.35 -0.84 -0.26; O 0.00 0.69 -1.57; Ti -1.98 0.62 -2.16; Ti 1.98 0.62 -2.16; O 0.00 -2.86 -1.27; Ti 0.00 2.91 -1.31; O -1.87 2.32 -1.21; O 1.87 2.32 -1.21; Ti -1.89 -2.38 -1.39; Ti 1.89 -2.38 -1.39; O 1.94 -1.29 -2.79; O -1.94 -1.29 -2.79"}, "saddle of the hop in the easiest direction": {"energy_over_the_lowest_site_eV": 1.059, "nearest_neighbours_A": "1 O at 1.59, 1 O at 2.36, 1 Ti at 2.51", "height_over_the_clean_slab's_outermost_atom_A": 1.08, "most_displaced_atom_of_the_slab": "O, by 0.49 Å", "adatom's_Bader_charge_e": 0.95, "adatom's_Hirshfeld_moment_muB": 0.13, "cell's_moment_muB": 1.0, "highest_filled_and_lowest_empty_level_at_the_sampled_k_points_from_the_vacuum_eV": {"HSE06+D3(BJ)": [-4.37, -4.17]}, "adatom's_rough_share_of_the_motion_along_the_path": 0.57, "atoms_around_the_adatom_A": "P 0.00 0.00 0.00; O -1.05 0.72 -0.96; O 2.09 0.34 -1.06; Ti -1.16 -1.21 -1.87; O 0.72 -1.64 -2.11; O 0.62 2.06 -2.56; Ti -1.31 1.73 -2.69; Ti 2.60 -1.18 -2.02; O -1.27 -0.09 -3.38; O -3.08 -1.63 -1.66; Ti 2.43 1.65 -2.52; O -1.22 -3.08 -2.45; O -1.26 3.54 -1.80"}, "other site 1": {"energy_over_the_lowest_site_eV": 0.035, "nearest_neighbours_A": "1 O at 1.63, 1 Ti at 2.43", "height_over_the_clean_slab's_outermost_atom_A": 1.46, "most_displaced_atom_of_the_slab": "O, by 0.27 Å", "adatom's_Bader_charge_e": 0.6, "adatom's_Hirshfeld_moment_muB": 0.73, "cell's_moment_muB": 1.0, "highest_filled_and_lowest_empty_level_at_the_sampled_k_points_from_the_vacuum_eV": {"r²SCAN+rVV10": [-5.63, -4.8]}, "atoms_around_the_adatom_A": "P 0.00 0.00 0.00; O 0.00 1.01 -1.28; Ti 0.00 -0.92 -2.24; O -1.92 -1.30 -2.16; O 1.92 -1.30 -2.16; Ti 0.00 1.97 -2.94; O 0.00 0.24 -3.76; O 0.00 -2.75 -2.85; O -3.77 0.80 -1.46; O 3.77 0.80 -1.46; O -1.89 2.36 -2.84; O 1.89 2.36 -2.84"}, "other site 2": {"energy_over_the_lowest_site_eV": 0.173, "nearest_neighbours_A": "2 O at 1.64", "height_over_the_clean_slab's_outermost_atom_A": 1.0, "most_displaced_atom_of_the_slab": "O, by 0.58 Å", "adatom's_Bader_charge_e": 1.62, "adatom's_Hirshfeld_moment_muB": 0.62, "cell's_moment_muB": 1.0, "highest_filled_and_lowest_empty_level_at_the_sampled_k_points_from_the_vacuum_eV": {"r²SCAN+rVV10": [-4.48, -4.33]}, "atoms_around_the_adatom_A": "P 0.00 0.00 0.00; O 1.34 -0.39 -0.86; O -1.34 -0.39 -0.86; O 0.00 1.28 -2.51; O 0.00 -2.50 -1.68; Ti 1.89 -2.00 -1.90; Ti -1.89 -2.00 -1.90; Ti -1.88 0.97 -2.63; Ti 1.88 0.97 -2.63; O -1.88 2.70 -1.68; O 1.88 2.70 -1.68; Ti 0.00 3.22 -1.86; O -1.94 -0.93 -3.32; O 1.95 -0.93 -3.32"}, "other site 3": {"energy_over_the_lowest_site_eV": 0.252, "nearest_neighbours_A": "1 O at 1.64, 1 O at 1.66, 1 Ti at 2.55", "height_over_the_clean_slab's_outermost_atom_A": 1.16, "most_displaced_atom_of_the_slab": "O, by 1.35 Å, with its neighbours 1 P at 1.64, 1 Ti at 1.89 Å", "adatom's_Bader_charge_e": 1.42, "adatom's_Hirshfeld_moment_muB": 0.0, "cell's_moment_muB": 1.0, "atoms_around_the_adatom_A": "P 0.00 0.00 0.00; O -1.54 0.00 -0.56; O 0.95 0.91 -1.01; Ti 1.34 -0.91 -1.97; O -0.51 -1.29 -2.37; Ti -2.37 -0.90 -2.00; O -0.61 2.38 -2.53; Ti 1.30 1.98 -2.63; O 1.47 0.25 -3.46; O 3.24 -1.32 -1.71; O 1.38 -2.79 -2.54; O -2.52 0.35 -3.32; Ti -0.51 -3.16 -2.72"}}, "clean_surface": {"band_edges_on_a_Γ_centred_2x2_mesh_from_the_vacuum_eV": {"r²SCAN+rVV10": [-7.74, -4.99], "HSE06+D3(BJ)": [-8.47, -4.58]}, "the_same_at_the_k_points_of_the_adatom's_runs,_which_can_miss_the_edges": {"r²SCAN+rVV10": [-7.77, -4.86], "HSE06+D3(BJ)": [-8.5, -4.44]}}, "free_atom": {"moment_muB": {"r²SCAN+rVV10": 3.0, "rev-vdW-DF2": 3.0, "PBEsol": 3.0, "HSE06+D3(BJ)": 3.0}}, "notes_on_the_results": {"doubts": ["The search in r²SCAN+rVV10 ended with a site or path that DFT hadn't converged and that might change a barrier.", "For the lowest site, the program warned in r²SCAN+rVV10 that it couldn't confirm the electronic state as the lowest.", "For the lowest site, the program warned in HSE06+D3(BJ) that the gap may close between the k-points.", "For the lowest site, the program warned in HSE06+D3(BJ) that it couldn't confirm the electronic state as the lowest."]}, "run_times": ["r²SCAN+rVV10 relaxation of a clean slab (144 atoms): 575 s on 16 vCPUs (Intel Xeon).", "search for sites and paths on the learned potential PET-MAD-S v1.6.0 (145 atoms): 6,003 s on 16 vCPUs (AMD EPYC).", "r²SCAN+rVV10 single points that steer the search in the DFT code, 16 runs (145 atoms): 287 to 1,446 s each on 16 vCPUs (AMD EPYC, AMD EPYC 9755, Intel Xeon, Intel Xeon 6975P-C).", "search for sites and paths on the learned potential PET-OMat-S v1.0.0, corrected to the DFT points so far, 9 runs (145 atoms): 3,020 to 22,246 s each on 16 vCPUs (AMD EPYC, Intel Xeon).", "r²SCAN+rVV10 single points that steer the search in the DFT code, 14 runs (145 atoms): 16 to 42 s each on one H100.", "r²SCAN+rVV10 points that settle a minimum, and its search for lower states, in the DFT code, 9 runs (145 atoms): 70 to 202 s each on one H100.", "r²SCAN+rVV10 points that settle a saddle, and its search for lower states, in the DFT code, 21 runs (145 atoms): 58 to 310 s each on one H100.", "r²SCAN+rVV10 single point of a clean slab, with the search for lower states, in the DFT code (144 atoms): 631 s on 16 vCPUs (Intel Xeon).", "r²SCAN+rVV10 states of a free atom in the DFT code (1 atoms): 82 s on 8 vCPUs (Intel Xeon).", "r²SCAN+rVV10 single point of a clean slab, for its band edges, in the DFT code (144 atoms): 10 s on one H200.", "r²SCAN+rVV10 single points for the adatom's vibrations in the DFT code, 2 runs (145 atoms): 38 to 46 s each on one H100.", "rev-vdW-DF2 relaxation of a clean slab, 2 runs (144 atoms): 95 to 493 s each on 16 vCPUs (AMD EPYC 9755, Intel Xeon).", "rev-vdW-DF2 single point of a clean slab, with the search for lower states, in the DFT code (144 atoms): 409 s on 16 vCPUs (Intel Xeon).", "rev-vdW-DF2 states of a free atom in the DFT code (1 atoms): 55 s on 8 vCPUs (AMD EPYC 9755).", "rev-vdW-DF2 points that settle a minimum, and its search for lower states, in the DFT code, 3 runs (145 atoms): 50 to 73 s each on one H100.", "rev-vdW-DF2 points that settle a saddle, and its search for lower states, in the DFT code (145 atoms): 55 s on one H100.", "PBEsol relaxation of a clean slab, 2 runs (144 atoms): 51 to 389 s each on 16 vCPUs (AMD EPYC 9755).", "PBEsol single point of a clean slab, with the search for lower states, in the DFT code (144 atoms): 182 s on 16 vCPUs (Intel Xeon 6975P-C).", "PBEsol states of a free atom in the DFT code (1 atoms): 15 s on 8 vCPUs (AMD EPYC).", "PBEsol points that settle a minimum, and its search for lower states, in the DFT code, 3 runs (145 atoms): 50 to 88 s each on one H100.", "PBEsol points that settle a saddle, and its search for lower states, in the DFT code (145 atoms): 72 s on one H100.", "HSE06+D3(BJ) single point of a clean slab, with the search for lower states, in the DFT code (144 atoms): 79 s on one H100.", "HSE06+D3(BJ) states of a free atom in the DFT code (1 atoms): 77 s on 8 vCPUs (Intel Xeon).", "HSE06+D3(BJ) single point of a clean slab, for its band edges, in the DFT code (144 atoms): 15 s on one H100.", "HSE06+D3(BJ) single points, with the search for lower states, in the DFT code (145 atoms): 436 s on one H100."]}